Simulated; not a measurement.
{"formula": "Pd5AgP", "space_group": "P4/mmm", "property": "orbital make-up of the electronic states", "method": {"name": "r²SCAN, with Löwdin's projections of the states", "program": "our DFT code", "known_error": "In our tests on 61 crystals, our DFT code and VASP agreed within 0.05 eV on a centre and 1 point on a share nine times in ten, but another choice of orbitals often changes a share by 10 to 60% of itself, and typically moves a centre by 0.1 eV, or by 0.3 for an early metal's d and 0.7 for a metal's p."}, "notes": ["Our DFT code projects the states on free atoms' orbitals, made orthogonal by Löwdin's method, and our own script averages over energy, so counts and shares are approximate.", "A shell's centre is the mean energy of the middle 80% of its filled states, over all its element's atoms, and its marks are the means around their 10% and 90% points. Its count includes its share of the bonds, so a formally empty shell has one too.", "Energies are from the Fermi level, and states are counted down to −12 eV, or −17 for P 3p. A shell may have gaps between its marks, so its centre is a mean and needn't be a level. Weight in a distant band can pull a mark far out, and the centre too.", "Densities of states are of both spins, and are converged to about 5%, except beside narrow peaks and in dips. Those at the Fermi level are averaged over about 0.1 eV, so beside a steep edge they take in its tail.", "The rest of the states lies in shells that aren't named, such as most elements' outer s, or in no orbital, as between the atoms. Most metals' empty p shells aren't projected on, so their neighbours' counts and shares take in part of that weight."], "structure": {"cell": {"a": 3.927, "c": 6.932}, "sites": [["Pd", "1a", 0, 0, 0], ["Pd", "4i", 0, 0.5, 0.2995], ["Ag", "1c", 0.5, 0.5, 0], ["P", "1b", 0, 0, 0.5]], "relaxed_in": "r²SCAN", "starting_structure": "a calculated one from the Materials Project"}, "values": {"filled_shells": {"Pd 4d": {"electrons_per_atom": 9.3, "centre_eV": -2.73, "lower_mark_eV": -5.1, "upper_mark_eV": -0.9}, "Ag 4d": {"electrons_per_atom": 9.8, "centre_eV": -4.17, "lower_mark_eV": -5.1, "upper_mark_eV": -1.8}, "P 3p": {"electrons_per_atom": 3.3, "centre_eV": -5.52, "lower_mark_eV": -6.7, "upper_mark_eV": -1.4}}, "states_at_the_fermi_level_per_eV_per_atom": 0.38, "mean_states_per_eV_per_atom_in_ranges_from_the_fermi_level": {"−1.5 to 0 eV": 1.24, "−0.3 to 0 eV": 0.44, "0 to 0.3 eV": 0.38, "0 to 1.5 eV": 0.3}, "shares_at_the_fermi_level_percent": {"Pd 4d": 51, "P 3p": 15, "Ag 4d": 6, "the rest": 28}, "states_at_the_fermi_level_per_eV_per_atom_of_its_element": {"Pd 4d": 0.27, "Ag 4d": 0.15, "P 3p": 0.41}}, "ground_state": {"method": "r²SCAN", "program": "our DFT code", "energy_above_hull_meV_per_atom": 6, "magnetic_order": "none"}, "notes_on_the_results": {"notes": ["Within 1.5 eV of the Fermi level the density of states, per eV and atom and averaged over about 0.1 eV, is highest (2.38) at −1.40 eV. Within 1.5 eV of the Fermi level it is lowest (0.22) at +1.35 eV."]}, "run_times": {"this_property": ["Our DFT code, r²SCAN single point with density of states (7 atoms, 405 k-points, 2,890-point k-mesh for the density of states): 51 s on 4 vCPUs (AMD EPYC)."]}}